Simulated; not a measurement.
{"formula": "Zr2Be2Cd", "space_group": "Cmmm", "property": "plasma frequency and Fermi velocity", "method": {"name": "r²SCAN", "program": "The DFT code and BoltzTraP2 26.3.1", "known_error": "In our tests on 28 metals, its plasma frequencies missed the measured ones by 13% in the median and were mostly too high, most of all in the magnets Fe and FeSn, at 1.7 and 2.6 times the measured."}, "notes": ["BoltzTraP2 interpolated the bands from 399 irreducible k-points. The sums over the Fermi surface are at 300 K, without spin–orbit coupling. The plasma frequency is Drude's, unscreened. All electrons are taken to have one mean free path λ, which isn't calculated. Correlations that make electrons heavier are left out."], "structure": {"cell": {"a": 3.428, "b": 12.61, "c": 3.885}, "sites": [["Zr", "4i", 0, 0.1432, 0], ["Be", "4j", 0, 0.298, 0.5], ["Cd", "2c", 0.5, 0, 0.5]], "relaxed_in": "r²SCAN", "starting_structure": "a calculated one from the Alexandria database"}, "values": {"plasma_frequency_eV": 3.48, "rms_fermi_velocity_1e5_m_per_s": 4.04, "resistivity_times_mean_free_path_1e-16_ohm_m2": 17.3, "lowest_plasma_frequency_eV": 1.99, "highest_plasma_frequency_eV": 4.79, "resistivity_times_mean_free_path_along_best_axis_1e-16_ohm_m2": 9.29, "resistivity_times_mean_free_path_along_worst_axis_1e-16_ohm_m2": 49.4}, "ground_state": {"method": "r²SCAN", "program": "dft", "energy_above_hull_meV_per_atom": 12, "magnetic_order": "none"}, "notes_on_the_results": {"notes": ["The plasma frequency is 4.79 eV along a, 3.08 along c and 1.99 along b, with a root mean square of 3.48. On their own k-mesh, these sums have 0.48 states per eV and atom at the Fermi level.", "The resistivity times λ is 9.29 × 10⁻¹⁶ Ω m² along a, 21.9 along c and 49.4 along b, with a harmonic mean of 17.3.", "The remaining notes are on the crystal's structure and ground state.", "Started from a learned potential's guess instead, DFT relaxes the crystal into another form, with space group Cmmm and 16.67 Å³ per atom, which is 12 meV per atom lower.", "The crystal lies 12 meV per atom above another structure of this formula, one from Alexandria in space group Cmmm too, with much the same sites."]}, "run_times": {"this_property": ["r²SCAN single point with band energies, 3 runs (5 atoms, 576 k-points): from 14 s (bands at 168 k-points) to 19 s (bands at 320 k-points) on 4 vCPUs (Intel Xeon), summing to 52 s.", "BoltzTraP2, band interpolation and Boltzmann transport, 2 runs (5 atoms, 5 bands): 4 s (168 irreducible k-points) and 4 s (399 irreducible k-points) on 4 vCPUs (Intel Xeon).", "Together these used 4.0 vCPU-minutes."]}}